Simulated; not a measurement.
{"formula": "Cd4TeSeS2", "space_group": "I-42m", "property": "point defect", "of": {"defect": "Te vacancy"}, "method": {"name": "r²SCAN+rVV10 supercell at one k-point, searched from several starting structures in PBEsol, corrected for its size, and set against HSE06's band edges", "program": "VASP 6.6.1, with our DFT code for the band edges and the permittivity, and pydefect 0.10.1 for the correction", "known_error": "Seven anion vacancies' levels were 0.6 eV from measured ones on average; formation energies were 0.5 eV off for Schottky and Frenkel pairs, nearly all in halides, and a like calculation of neutral oxygen vacancies was 0.8 eV off."}, "notes": ["Charges from +2 to 0 were calculated, in a supercell of 48 atoms whose images lie 11.4 Å apart. There, at one mean-value k-point, away from Γ, VASP relaxed seven defect structures with PBEsol, and then, with r²SCAN+rVV10, the best at each charge that the defect held. A relaxation stops, often at its first step in the second functional, once it is predicted to gain under 4 meV more in the first or 8 meV in the second, and that gain is counted. One that runs out of steps may have up to 50 meV left. The size correction (after Kumagai and Oba) uses a static permittivity of 9.8.", "The remaining notes are on the crystal's structure and ground state.", "Without spin–orbit coupling, a narrow gap in r²SCAN+rVV10 of a compound of Sb, Te, Hg or Tl can be too wide as well as too narrow.", "With spin–orbit coupling a gap in r²SCAN+rVV10 is usually too narrow, so it needn't be nearer the real one than the gap without."], "caution": "Some of these results are doubtful; see the notes after them.", "values": {"host_band_gap_eV": 1.59, "stable_charges": [2, 0], "further_charges_may_be_stable": true, "transition_levels": [{"charges": "+2/0", "above_valence_band_eV": 0.89, "below_conduction_band_eV": 0.7}], "formation_energy_with_fermi_level_at_valence_band_top_eV": {"+2": -0.26, "+1": 1.0, "0": 1.53}, "formation_energy_with_fermi_level_in_mid_gap_eV": 1.34, "growth_for_these_energies": {"favours_the_defect": "most", "chemical_potentials_from_elements_at_0_K_eV": {"Te": -1.03}, "in_equilibrium_with": ["the phases into which the crystal would decompose, in its place", "elemental Cd", "solid CdTe from the Materials Project"]}, "opposite_growth": {"chemical_potentials_from_elements_at_0_K_eV": {"Te": 0.0}, "in_equilibrium_with": ["the phases into which the crystal would decompose, in its place", "elemental Te"], "adds_to_formation_energy_eV": 1.03}, "capture_of_a_carrier": {"charge_before": 1, "captures": "electron", "zero_phonon_line_eV": 1.07, "relaxation_energy_eV": 0.75, "mean_phonon_energy_meV": 13, "huang_rhys_factor": 56.3, "classical_barrier_to_nonradiative_capture_eV": 0.04, "emission_peak_if_radiative_eV": null, "emission_width_at_300_K_eV": null}}, "structure": {"cell": {"a": 6.09, "c": 12.104}, "sites": [["Cd", "8i", 0.2392, 0.2392, 0.3644], ["Te", "2a", 0, 0, 0], ["Se", "2b", 0, 0, 0.5], ["S", "4d", 0, 0.5, 0.25]], "relaxed_in": "r²SCAN+rVV10", "starting_structure": "a calculated one from the Alexandria database"}, "ground_state": {"method": "r²SCAN+rVV10", "program": "our DFT code", "energy_above_hull_meV_per_atom": 24, "magnetic_order": "none"}, "notes_on_the_results": {"notes": ["Aligned by the mean electrostatic potential, HSE06's valence-band top lies 0.28 eV below r²SCAN+rVV10's, and its conduction-band bottom 0.24 eV above r²SCAN+rVV10's, whose gap is 1.07 eV with the supercell's settings. These values leave out spin–orbit coupling, which narrows the ground state's gap by 0.14 eV. Unless it is said below, a deep level stays put while those edges move, so its depth changes by that edge's shift.", "The level (+2/0) takes more than one electron at once (negative U), and there the charge +1 lies 0.37 eV higher.", "At a charge of +2, its 4 nearest Cd (at first 2.78 Å away) move about 0.45 Å outwards. At a charge of 0, its 4 nearest Cd (at first 2.78 Å away) move by up to 0.2 Å outwards and 0.9 Å inwards.", "These energies put the crystal 24 meV per atom above its competing phases of other formulas, which is within the functional's error, so it is taken as level with them, which narrows the chemical potentials' range or fixes them.", "At a charge of +1 the defect can capture an electron from the conduction-band bottom, which frees 1.07 eV. The atoms then move, by 7.6 amu^½ Å in mass-weighted distance, and give 0.75 eV to phonons, so the emission peaks at 0.32 eV. Of that relaxation, 0.09 eV is the correction for the cell's size, mostly for the ions' polarisation beyond it. The motion and its forces are only those within the cell. By the forces that set off that motion, the phonons' mean energy is 13 meV, and so the Huang–Rhys factor is 56. That makes the band 0.23 eV wide at half its height in the cold, and 0.47 eV at 300 K. The two states' parabolas cross 0.04 eV up, which is the classical barrier to capture without light. Any error in HSE06's gap passes into these energies. This capture is at the level (+1/0), 0.52 eV above the valence-band top and 1.07 eV below the conduction-band bottom. That isn't among the levels above, since the state at a charge of +1 misses being stable by 0.37 eV where it comes nearest. In that state, with one unpaired electron and 49% of the atoms' spin on two Cd and one S, its 4 nearest Cd (at first 2.78 Å away) move by up to 0.3 Å outwards and 0.4 Å inwards. Stiff modes rule the phonons' mean energy, so the Huang–Rhys factor is a lower bound. By these energies so much of what the capture frees goes to phonons that it would hardly give light, so its peak and width are only for information. In our tests in GaN, this method's emission peaks were 0.15 to 0.9 eV too low.", "No run was made at a negative charge, since the search stops where PBEsol shows no level of the defect's own for more electrons, so such a state isn't ruled out.", "With the Fermi level less than 0.13 eV above the valence-band top its energy is below zero, so it would form until it had pushed the Fermi level back."]}, "run_times": {"this_property": ["Our DFT code, r²SCAN single point, 2 runs (8 atoms): 6 s (75 k-points) and 24 s (200 k-points) on 4 vCPUs.", "Our DFT code, r²SCAN single point with band energies, 3 runs (8 atoms, 75 k-points): from 10 s (bands at 4 k-points) to 15 s (bands at 3 k-points) on 4 vCPUs (Intel Xeon), summing to 36 s.", "Our DFT code, HSE06 single point (8 atoms, 75 k-points): 44 s on 16 vCPUs (AMD EPYC).", "Our DFT code, r²SCAN DFPT Γ-point phonons, permittivity and Born charges with their ground state (8 atoms, 5×5×5 k-mesh, 8×8×8 k-mesh for the density and further k-points of its own for the field's response): 2.3 min on 16 vCPUs (AMD EPYC).", "pydefect, finite-size charge corrections, 7 runs: 3 to 4 s each on 4 vCPUs (AMD EPYC), summing to 23 s.", "Its runs, timed or not, include those on the perfect crystal, and any on an element, but not those behind its hull of competing phases."]}}